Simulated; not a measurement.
{"formula": "FeSi4As4", "space_group": "P1", "property": "point defect", "of": {"defect": "interstitial H"}, "method": {"name": "DD-RSH-CAM supercell at one k-point, with the atoms held where r²SCAN left them after a search in PBEsol, and corrected for its size", "program": "VASP 6.6.1, with our DFT code for the band gap and the permittivities, and pydefect 0.10.1 for the correction", "known_error": "Hydrogen's levels were 0.13 eV from measured ones on average in eight semiconductors."}, "notes": ["Charges from +1 to −1 were calculated, in a supercell of 54 atoms whose images lie 9.8 Å apart. There, at one mean-value k-point, away from Γ, VASP relaxed 14 defect structures with PBEsol, and then, with r²SCAN, the best at each charge that the defect held. A relaxation stops, often at its first step in the second functional, once it is predicted to gain under 4 meV more in the first or 8 meV in the second, and that gain is counted. One that runs out of steps may have up to 50 meV left. The size correction (after Kumagai and Oba) uses a static permittivity of 18 to 21 by axis.", "VASP then ran DD-RSH-CAM on three of the defect's structures and on the perfect cell, with the atoms held. Those are the states that were stable in r²SCAN or might become so, and the hybrid hasn't tested any other charge. The valence-band top is the perfect cell's highest level, moved by r²SCAN's step from its k-point to the true top, and the gap of 1.3 eV is DD-RSH-CAM's by our DFT code. DD-RSH-CAM's share of exact exchange falls from 100% at short range to 6% at long range, which is the inverse of the crystal's electronic permittivity, and is half way between at 0.4 Å. Where a band edge is made of d levels whose shell isn't full, DD-RSH-CAM's gap can be far too wide: by 1 to 3 eV in the monoxides from MnO to NiO (Liu et al., 2020, J. Phys.: Condens. Matter 32, 015502). In our tests it is 0.7 eV too wide in TiO₂, whose shell is empty, and in LiCoO₂, whose cobalt has no moment, it is 6.5 eV where HSE06 gives 4.2.", "Only its likeliest places were calculated, so a lower one may have been missed. Only the nearest neighbours are listed, so longer bonds may be left out.", "The remaining notes are on the crystal's structure and ground state.", "r²SCAN puts the magnetic metals Cr, Fe and Co too low in energy beside many of their compounds, so one that has been made can seem unstable, most of all where that element is among its competing phases.", "The gap in r²SCAN is typically 20 to 30% too narrow, by our tests."], "structure": {"cell": {"a": 5.073, "b": 5.781, "c": 6.3, "alpha": 85.16, "beta": 68.42, "gamma": 70.17}, "sites": [["Fe", "1a", 0, 0, 0], ["Si", "1a", 0.2402, 0.3536, 0.4351], ["Si", "1a", 0.3345, 0.6206, 0.8926], ["Si", "1a", 0.6936, 0.7943, 0.2132], ["Si", "1a", 0.8551, 0.98, 0.7082], ["As", "1a", 0.1617, 0.0223, 0.3142], ["As", "1a", 0.3335, 0.2321, 0.7744], ["As", "1a", 0.6372, 0.4163, 0.1194], ["As", "1a", 0.7621, 0.6573, 0.5694]], "relaxed_in": "r²SCAN", "starting_structure": "a calculated one from the Alexandria database"}, "values": {"host_band_gap_eV": 1.33}, "ground_state": {"method": "r²SCAN", "program": "our DFT code", "energy_above_hull_meV_per_atom": 82, "magnetic_order": "none"}, "notes_on_the_results": {"notes": ["As the Fermi level rises through the gap, the defect's charge goes from +1 to 0. (+1/0) lies 0.50 eV above the valence-band top and 0.82 eV below the conduction-band bottom. No negative state was found to be stable in the gap.", "Counting from the valence-band top, the study from r²SCAN's energies, in HSE06's gap of 1.7 eV, has (+1/−1) at 1.45 eV. That puts (+1/−1) 0.29 eV below HSE06's conduction-band bottom.", "At a charge of +1, it has 1 Fe at 1.49 Å. At a charge of 0, with one unpaired electron and 71% of the atoms' spin on one Fe, it has 2 Si at 1.62 to 1.86 Å."]}, "run_times": {"this_property": ["Our DFT code, r²SCAN DFPT permittivity and Born charges with their ground state (9 atoms, 150 k-points, further k-points of its own for the field's response): 2.7 min on 16 vCPUs (Intel Xeon).", "Our DFT code, RPA@r²SCAN dielectric matrix at one q-point with its ground state (9 atoms, 4 k-points, 674 empty bands, 150 eV screening cutoff): 23 s on 16 vCPUs (Intel Xeon).", "Our DFT code, DD-RSH-CAM single point (9 atoms, 120 k-points): 4.2 min on 16 vCPUs (Intel Xeon).", "Our DFT code, DD-RSH-CAM's screened stand-in single point with band energies (9 atoms, 120 k-points, bands at 8 k-points): 5.5 min on 16 vCPUs (Intel Xeon).", "Our DFT code, r²SCAN single point (9 atoms, 75 k-points): 14 s on 4 vCPUs (AMD EPYC).", "Our DFT code, HSE06 single point with band energies (9 atoms, 120 k-points, bands at 8 k-points): 4.3 min on 16 vCPUs (AMD EPYC).", "Our DFT code, r²SCAN single point with band energies (9 atoms, 150 k-points, bands at 4 k-points): 14 s on 4 vCPUs (AMD EPYC).", "Our DFT code, r²SCAN DFPT Γ-point phonons, permittivity and Born charges with their ground state (9 atoms, 150 k-points, further k-points of its own for the field's response): 55 s on 16 vCPUs (AMD EPYC).", "pydefect, finite-size charge corrections, 16 runs: 2 to 3 s each on 4 vCPUs (AMD EPYC), summing to 33 s.", "Its runs, timed or not, include those on the perfect crystal, and the semilocal search for the defect's structures."]}}